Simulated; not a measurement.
{"formula": "Sc2In3Al", "space_group": "Cmmm", "property": "optical response and colour of a metal", "method": {"name": "r²SCAN", "program": "dft", "known_error": "In our tests on 21 metals, its reflectance near 633 nm missed the measured one by 4 percentage points in the median, but by 19 to 28 in copper, TiN and AuAl₂, and in an earlier test by 38 in VN."}, "notes": ["The spectrum is that of independent particles, without local fields or spin–orbit coupling. The free electrons' damping isn't calculated, but taken as 0.1 eV. The transitions between bands are smeared by 0.1 eV, and their lifetimes, which would smooth peaks and dips, are left out.", "A reflectance is a flat surface's at normal incidence, and the colour is that of its mirror reflection in daylight. They and ε are means over polarisations. The film is free-standing and has that mean ε, and the sunlight is AM1.5G. The sphere is far smaller than the wavelength, and a value for a range is a mean over photon energy.", "The lowest plasmon is taken as the first energy at which ε₁ rises through zero with an ε₂ under 2, or under 5 if that zero is sharp. The strongest peak of energy loss can lie far higher. Over 8 eV ε₁ often grazes zero, so the plasmon can be many eV wide, and another zero could have counted. Its energy hasn't been tested against measurement."], "values": {"unscreened_plasma_energy_of_free_electrons_eV": 4.27, "least_unscreened_plasma_energy_over_polarisations_eV": 3.72, "polarisation_of_plasmon_and_onset": "along a", "lowest_plasmon_eV": 12.95, "interband_onset_eV": null, "reflectance_percent": {"450 nm": 58, "550 nm": 58, "633 nm": 59, "650 nm": 60}, "permittivity_at_633_nm": {"ε1": -2.6, "ε2": 26}, "interband_ε2": {"0.5 eV": 62, "0.75 eV": 49, "1 eV": 36, "1.25 eV": 26, "1.5 eV": 28, "2 eV": 25, "3 eV": 14, "5 eV": 11}, "plasmonic_quality_−ε1/ε2_at_633_nm": 0.1, "colour_CIELAB": {"L*": 81, "a*": 0, "b*": 1, "C*": 1}, "sunlight_absorbed_by_an_opaque_piece_percent": 39, "daylight_through_a_10_nm_film_percent": 19, "width_of_hyperbolic_range_eV": 0.0, "absorption_of_a_small_sphere_in_water_um2_per_um3": {"400 to 700 nm": 14, "700 to 1350 nm": 4.9}, "mean_interband_ε2_from_800_to_2500_nm": 39}, "structure": {"cell": {"a": 4.365, "b": 13.301, "c": 4.416}, "sites": [["Sc", "4i", 0, 0.3467, 0], ["In", "2c", 0.5, 0, 0.5], ["In", "4j", 0, 0.172, 0.5], ["Al", "2a", 0, 0, 0]], "relaxed_in": "r²SCAN", "starting_structure": "a calculated one, made by putting other elements into a structure from the Materials Project or the Crystallography Open Database and relaxing it with the learned potential PET-OMat"}, "ground_state": {"method": "r²SCAN", "program": "dft", "energy_above_hull_meV_per_atom": 40, "magnetic_order": "none"}, "notes_on_the_results": {"notes": ["The free electrons' plasma energy is 4.27 eV (5.0 along a, 3.7 along b and 4.0 along c). The plasmon is given for light polarised along a, where the crystal conducts best. That polarisation's ε₁ first rises through zero at 1.13 eV, but with an ε₂ of 28 that is too damped to count as a plasmon. The lowest zero that is sharp, or has little loss, is the plasmon at 12.95 eV.", "For light polarised along a, the ε₂ of the transitions between bands is already over 1 at 0.3 eV, the lowest energy that is looked at, so no onset is given. A clear window, in which it stays under 1 just above the plasmon, is looked for only where the plasmon lies under 5 eV.", "At 633 nm, depending on the polarisation, it reflects 60% along a, 62% along b and 57% along c, a contrast of 5 points.", "The absorption of a small sphere of it in water has no strong, clear peak between 0.5 and 5 eV, but rises to 46 μm² per μm³ by 5 eV. The sphere's plasmon needs ε₁ near −3.5 and a small ε₂.", "From 1.13 eV to 1.87 eV, ε₁ is negative for one polarisation and positive for another, and that is the widest of several such stretches. But to count as hyperbolic it has to be larger in size than ε₂ in both, and no such range is 0.05 eV wide. Within that stretch it comes nearest at 1.28 eV, where ε is 4.4 + 26i along a, −5.5 + 33i along b and −0.12 + 23i along c."]}, "run_times": {"this_property": ["r²SCAN single point with independent-particle optics (6 atoms, 480 k-points, 240-point k-mesh for the optics, 80 bands, k·p interpolation between the k-points): 44 s on 4 vCPUs (AMD EPYC)."]}}